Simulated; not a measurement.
{"title": "Selective deposition: H₂ [hydrogen] on what Mo(NtBu)₂(NMe₂)₂ [bis(tert-butylimido)bis(dimethylamido)molybdenum] leaves on amorphous TiO₂ with 4.1 OH per nm²", "notation": "A star marks what is bound to the surface. NtBu is tert-butylimido and NMe₂ is dimethylamido. Where an atom is called the face's, it may be the fragment's.", "series": [{"series": "Selective deposition: H₂ [hydrogen] on what Mo(NtBu)₂(NMe₂)₂ [bis(tert-butylimido)bis(dimethylamido)molybdenum] leaves on each surface", "what_changes": "the surface"}, {"series": "Selective deposition: H₂ [hydrogen] on what each precursor leaves on amorphous TiO₂ with 4.1 OH per nm²", "what_changes": "the precursor"}, {"series": "Selective deposition: each co-reactant on what Mo(NtBu)₂(NMe₂)₂ [bis(tert-butylimido)bis(dimethylamido)molybdenum] leaves on amorphous TiO₂ with 4.1 OH per nm²", "what_changes": "the co-reactant"}], "method": {"slab": "The slab is a free film of fixed area, which a learned potential quenched from the melt and r²SCAN+rVV10 relaxed. Its lower part is held, and its back is bare. r²SCAN+rVV10 chose the places of three split water molecules on top, and found none of the potential's annealed forms lower. It carries the product of the fastest first reaction that was found, O–H* + Mo(NtBu)₂(NMe₂)₂ → O–Mo(NtBu)₂(NMe₂)* + HNMe₂. For this record DFT relaxed all but the 47 held atoms of the slab's 154 (MoTi₃₆C₁₀H₂₉N₃O₇₅), in a periodic cell of 13.00 by 13.00 Å at 120° (1.46 nm²) that is 30 Å high.", "dft": "Plane-wave PAW DFT, with a cutoff of 540 eV (around which the plane waves fade out), the Γ point alone, Gaussian smearing of 0.01 eV and a dipole correction. Each gas is one molecule in a box, at the same cutoff. Structures were converged on r²SCAN+rVV10's own forces, to 0.03 eV/Å unless a doubt says otherwise, by our optimiser, in which a learned potential only chooses the next point. Each energy is then a single point with a search for lower electronic states, magnetic ones included. The values in HSE06-D3(BJ), optB88-vdW, rev-vdW-DF2 and ωB97M-V are such single points on r²SCAN+rVV10's structures, and not those methods' own minima or saddles.", "search_for_poses": "The bound state is the lowest unreacted one that the searches for reactions met, so only places near the reacting sites were tried.", "search_for_reactions": "The sorts of reaction were chosen by rule, from the molecule's groups and the face's sites. Each was searched with the potential PET-MAD (PET-MAD-S 1.6, learned from r²SCAN without spin), with D3(BJ) added, from many docked starts at a few sites of each kind, by climbing from half-made bonds and by driving them. A second search with a learned potential proposed further paths. DFT followed the likeliest paths of the likeliest sorts, going by their tops and by how firmly their products are held. A product is its own path's, and a lower one may lie at another site. A saddle has a negative curvature in DFT, and was followed down on both sides. No barrier was searched for between the gas, the bound state and a path's own start. A lower path, or another reaction altogether, may exist.", "warnings": "The optimiser's points go through the program's interface for dynamics, which can warn of a trajectory's energy whenever the search jumps to an unrelated structure. A real change of electronic state at a given structure shows against its single point, and is then listed as a doubt.", "states": "All of these are r²SCAN+rVV10's, unless a key names another method. An atom's number is its place in the cell, and a bonded neighbour is any atom within about 1.3 times the sum of the covalent radii, which at a saddle can be a mere contact. Energies count from the surface before the step, with any arriving gas far away. An imaginary wavenumber is from DFT's curvature along a direction that the optimiser's model gave, so its size is a lower limit. A slab's gap and edges are those of the whole thin slab at its k-points, surface states and underside included, so they aren't the material's own. Where a molecule has no bound empty level, its LUMO is a state of its box. The dipole is the whole cell's, and is positive where its positive end is on top. Lists of vibrations hold the other atoms still, and so can give a smaller imaginary one. Positions are those of the molecule and the atoms that hold it, with the vacuum along +z."}, "known_errors": ["This method's transition states missed our check against measurements: r²SCAN+rVV10 put 18 of 19, mostly of small molecules on silicon and metals, lower against the gas than experiments do, and was off by 0.38 eV on average (76% of their mean size, or 3.7 decades in a rate at 250 °C), and rev-vdW-DF2 by 0.30 eV (59%). A second check judged r²SCAN+rVV10's mean errors by pass marks that we fixed beforehand. Its measurements are mostly of small molecules, and its desorptions mostly of weakly bound ones, near 200 K. The 55 free-energy barriers to desorption from metals were 22% off, mostly too high, which passes, but is no better than guessing one value for all (rev-vdW-DF2 was 30% off, mostly too low, and misses). Without Au and Ag r²SCAN+rVV10's error is 32%, which would miss. The 31 on bare oxides and graphite were 18% off, which passes (rev-vdW-DF2 was 29% off, and misses). The 20 prefactors of desorption were 1.5 decades off, mostly too high, which only just passes, but is no better than guessing one value for all. The 16 free-energy barriers to a first reaction on metals were 26% off, mostly too low, which misses (rev-vdW-DF2 was 26% off, mostly too low, and misses). The 14 free-energy barriers to a layer's decomposition on metals were 51% off, mostly too high, which misses, and is no better than guessing one value for all (rev-vdW-DF2 was 50% off, and misses). The worst was four times too high, in a perfect layer that left its fragments no free site, and 3 more layers gave no value. The 10 chances that a precursor reacts at a collision were 4.2 decades off, too high in 8, which misses, and is no better than guessing one value for all (rev-vdW-DF2 was 4.0 decades off, too high in 8, and misses). About half of those references are our estimates from the dose that saturates a face, whereas the calculation is for its best site. The 12 chances that H₂ or CH₄ reacts at a collision with a metal were 1.6 decades off, too high in 12, which passes (rev-vdW-DF2 was 1.0 decades off, too high in 10, and passes). The 43 full layers' densities were 27% off, which misses. On metals the outcome was right for 42 of 43 molecules that react on heating, and 18 of 27 that leave whole, which misses. Another 5 of its slowest cases hadn't ended. No rate was checked for a precursor of Mo, Ru or Hf, on a native oxide, or for any precursor on a layer.", "In r²SCAN+rVV10, 39 bound states moved by 0.02 eV on average (1% of the binding), and by 0.2 eV at most. The tops of 34 fastest reactions moved by 0.11 eV (11% of the barrier): four were lower by 0.1 to 0.5 eV, and three were higher, the worst by 0.8 and 1.2 eV. Once a slower reaction's top fell by 0.5 eV, which made it the fastest. Both searches share their potentials and their rules for sites, so they can miss the same path.", "Outside the rates, energies are electronic ones, extrapolated to no smearing, with no zero-point, thermal or entropy terms and no spin–orbit coupling. They hold for this slab and coverage, and the slab's size wasn't varied for this case.", "The face is one ideal slab, without steps, defects or impurities other than any that its description names, and it carries one such molecule in each cell.", "These are calculated steps on ideal slabs, and no forecast of whether or where a film grows, even where the methods agree. A rule that we built on such steps called 22 of 50 published cases of selective deposition rightly (44%), where always saying “no selectivity” gets 25."], "doubts": ["The fragment is taken as given. By r²SCAN+rVV10 at 250 °C and 10 Pa it forms at 10^4.1 s⁻¹ for each site. That first reaction has doubts of its own.", "Some of these results are doubtful; see the notes after them."], "binding": {"value": {"quantity": "adsorption energy, which is negative where it binds. With its sign turned it's the barrier to desorption, if none lies in the way of adsorption", "eV": {"r²SCAN+rVV10": -0.19, "HSE06-D3(BJ)": -0.16, "optB88-vdW": -0.13, "rev-vdW-DF2": -0.11, "ωB97M-V": -0.22}, "agreement": "The slab's 5 methods with dispersion agree on the sign, and span 0.11 eV, or 58% of r²SCAN+rVV10's value."}, "held_by": "no bond or hydrogen bond, going by distances", "shortest_distances_Å": {"its H to the face's Mo": 2.47}, "states": {"the surface alone": {"bonded_neighbours_Å": {"Mo117": "N136 1.75, N122 1.82, N147 1.97, O102 2.03, O114 2.28"}, "bader_charges_e": {"Mo117": 2.34}, "gap_eV": {"r²SCAN+rVV10": 2.42, "HSE06-D3(BJ)": 3.45}, "band_edges_from_the_vacuum_eV": {"r²SCAN+rVV10": {"highest_filled": -5.78, "lowest_empty": -3.36}, "HSE06-D3(BJ)": {"highest_filled": -6.35, "lowest_empty": -2.9}}, "dipole_e_Å": 1.28}, "the free molecule": {"bonded_neighbours_Å": {"H155": "H156 0.74", "H156": "H155 0.74"}, "bader_charges_e": {"H155": 0.0, "H156": 0.0}, "homo_lumo_gap_eV": {"r²SCAN+rVV10": 10.91, "HSE06-D3(BJ)": 11.49}}, "the bound molecule": {"bonded_neighbours_Å": {"Mo117": "N136 1.75, N122 1.81, N147 2.00, O102 2.07, O114 2.25", "H155": "H156 0.76", "H156": "H155 0.76"}, "bader_charges_e": {"Mo117": 2.33, "H155": 0.04, "H156": -0.02, "sum over the atoms from the gas": 0.01}, "gap_eV": {"r²SCAN+rVV10": 2.52, "HSE06-D3(BJ)": 3.58}, "dipole_e_Å": 1.39}}, "vibrations": {"method": "r²SCAN+rVV10, harmonic, with imaginary wavenumbers written as negative", "moving_atoms": "H2", "zero_point_energy_less_the_reactants_eV": 0.1, "wavenumbers_per_cm": [4217, 641, 349, 316, 274, 223]}, "positions_Å": "O102 7.84 22.77 15.76; O114 5.73 21.01 16.37; Mo117 6.93 22.47 17.60; N122 7.91 23.89 18.14; N136 5.62 22.34 18.74; N147 8.24 21.05 18.11; H155 5.52 23.76 15.99; H156 5.39 24.13 16.63"}, "notes_on_the_binding": ["HSE06-D3(BJ)'s values are less sure, since the program warned of the surface alone (dispersion reference change)."], "reactions": [{"sort": "transfer of its hydrogen to the fragment's NMe₂", "equation": "Mo(NtBu)₂(NMe₂)* + H₂ → MoH(NtBu)₂* + HNMe₂, with further changes of bonds", "reacting_bonds": {"where_the_path's_search_began": "at the grafted Mo, with the molecule's hydrogen going straight to the NMe₂", "bonds_to_form": ["H156–N147", "Mo117–H155"], "bonds_to_break": ["H155–H156"], "bonds_free_to_break_or_stay": ["Mo117–N147"]}, "outcome": "One saddle was found on the path.", "doubts": ["Some of these results are doubtful; see the notes after them."], "values": [{"quantity": "barrier, from the bound molecule to the highest saddle", "eV": {"r²SCAN+rVV10": 0.47, "HSE06-D3(BJ)": 0.31, "optB88-vdW": 0.5, "rev-vdW-DF2": 0.52, "ωB97M-V": 0.44}, "agreement": "The slab's 5 methods with dispersion span 0.21 eV, or 45% of r²SCAN+rVV10's value."}, {"quantity": "energy of the highest saddle, from the reactants apart", "eV": {"r²SCAN+rVV10": 0.28, "HSE06-D3(BJ)": 0.15, "optB88-vdW": 0.37, "rev-vdW-DF2": 0.41, "ωB97M-V": 0.21}, "agreement": "The slab's 5 methods with dispersion agree on the sign, and span 0.26 eV, or 93% of r²SCAN+rVV10's value."}, {"quantity": "reaction energy with all the products on the surface, from the reactants apart", "eV": {"r²SCAN+rVV10": -0.64, "HSE06-D3(BJ)": -1.07, "optB88-vdW": -0.58, "rev-vdW-DF2": -0.51, "ωB97M-V": -1.01}, "agreement": "The slab's 5 methods with dispersion agree on the sign, and span 0.56 eV, or 88% of r²SCAN+rVV10's value."}, {"quantity": "reaction energy with the by-product in the gas, from the reactants apart", "eV": {"r²SCAN+rVV10": 0.47, "HSE06-D3(BJ)": -0.02, "optB88-vdW": 0.52, "rev-vdW-DF2": 0.43, "ωB97M-V": 0.12}, "agreement": "The slab's 5 methods with dispersion lie on both sides of zero, and span 0.54 eV, or 115% of r²SCAN+rVV10's value."}, {"quantity": "desorption energy of the by-product, which includes the surface's relaxation afterwards, with no barrier searched for", "eV": {"r²SCAN+rVV10": 1.11, "HSE06-D3(BJ)": 1.06, "optB88-vdW": 1.1, "rev-vdW-DF2": 0.94, "ωB97M-V": 1.12}, "agreement": "The slab's 5 methods with dispersion agree on the sign, and span 0.18 eV, or 16% of r²SCAN+rVV10's value."}], "notes": ["HSE06-D3(BJ)'s values are less sure, since the program warned of the surface before the step (dispersion reference change)."], "states": [{"state": "the path's start", "is": "a minimum", "energy_eV": -0.1, "lengths_Å": {"H156–N147": 2.48, "Mo117–H155": 2.08, "H155–H156": 0.77, "Mo117–N147": 2.25}, "bonded_neighbours_Å": {"Mo117": "N122 1.75, N136 1.76, N147 2.25, O102 1.98, O114 2.33, H156 2.07, H155 2.08", "N147": "C148 1.47, C146 1.48, Ti28 2.21, Mo117 2.25", "H155": "H156 0.77, Mo117 2.08", "H156": "H155 0.77, Mo117 2.07"}, "bader_charges_e": {"Mo117": 2.32, "N147": -1.19, "H155": 0.02, "H156": 0.01, "sum over the atoms from the gas": 0.03}, "gap_eV": {"r²SCAN+rVV10": 1.61, "HSE06-D3(BJ)": 2.64}, "dipole_e_Å": 1.15, "other_bonds_since_the_reactants": "Ti28–N147 and Mo117–H156 formed, and Ti49–N122 parted"}, {"state": "the saddle", "is": "a saddle", "energy_eV": 0.28, "lengths_Å": {"H156–N147": 1.52, "Mo117–H155": 1.88, "H155–H156": 0.92, "Mo117–N147": 2.43}, "angles_deg": {"H155–H156–N147": 168, "Mo117–N147–H156": 50, "H156–H155–Mo117": 75, "N147–Mo117–H155": 67}, "imaginary_wavenumber_per_cm": 787, "bonded_neighbours_Å": {"Mo117": "N136 1.74, N122 1.75, N147 2.43, H156 1.87, H155 1.88, O102 2.02, O114 2.35", "N147": "C146 1.48, C148 1.48, Ti28 2.29, Mo117 2.43", "H155": "H156 0.92, Mo117 1.88", "H156": "H155 0.92, Mo117 1.87"}, "bader_charges_e": {"Mo117": 2.28, "N147": -1.15, "H155": -0.22, "H156": 0.21}, "gap_eV": {"r²SCAN+rVV10": 1.78, "HSE06-D3(BJ)": 2.82}, "dipole_e_Å": 1.08, "other_bonds_since_the_reactants": "Ti28–N147 formed, and Ti49–N122 parted"}, {"state": "the path's end", "is": "a minimum", "energy_eV": -0.64, "lengths_Å": {"H156–N147": 1.03, "Mo117–H155": 1.71, "H155–H156": 1.85, "Mo117–N147": 3.16}, "bonded_neighbours_Å": {"Mo117": "H155 1.71, N136 1.73, N122 1.74, O102 2.08, O114 2.32", "N147": "H156 1.03, C146 1.47, C148 1.48, Ti28 2.38", "H155": "Mo117 1.71", "H156": "N147 1.03"}, "bader_charges_e": {"Mo117": 2.15, "N147": -1.08, "H155": -0.32, "H156": 0.36}, "gap_eV": {"r²SCAN+rVV10": 1.94, "HSE06-D3(BJ)": 2.97}, "dipole_e_Å": 1.05, "other_bonds_since_the_reactants": "Ti28–N147 formed, and Ti49–N122 parted"}, {"state": "the surface after the step", "is": "a minimum", "lengths_Å": {"Mo117–H155": 1.7}, "bonded_neighbours_Å": {"Mo117": "H155 1.70, N136 1.74, N122 1.74, O102 2.13, O114 2.25", "H155": "Mo117 1.70"}, "bader_charges_e": {"Mo117": 2.13, "H155": -0.3}, "gap_eV": {"r²SCAN+rVV10": 1.72, "HSE06-D3(BJ)": 2.73}, "band_edges_from_the_vacuum_eV": {"r²SCAN+rVV10": {"highest_filled": -5.84, "lowest_empty": -4.12}, "HSE06-D3(BJ)": {"highest_filled": -6.4, "lowest_empty": -3.67}}, "dipole_e_Å": 0.67, "other_bonds_since_the_reactants": "Ti49–N122 parted"}, {"state": "the leaving gas", "is": "a molecule of C₂H₇N", "lengths_Å": {"H156–N147": 1.01}, "bonded_neighbours_Å": {"N147": "H156 1.01, C146 1.45, C148 1.45", "H156": "N147 1.01"}, "bader_charges_e": {"N147": -1.03, "H156": 0.34}, "homo_lumo_gap_eV": {"r²SCAN+rVV10": 5.15, "HSE06-D3(BJ)": 5.6}}], "vibrations_at_its_top": {"method": "r²SCAN+rVV10, harmonic, with imaginary wavenumbers written as negative", "moving_atoms": "C2H8N", "zero_point_energy_less_the_reactants_eV": 0.15, "wavenumbers_per_cm": [3178, 3163, 3059, 3045, 2972, 2967, 2140, 1834, 1498, 1490, 1477, 1469, 1445, 1419, 1228, 1167, 1147, 1118, 1110, 1073, 1025, 906, 643, 505, 425, 308, 279, 260, 216, 179, 170, 126, -770]}, "positions_Å": {"the saddle": "Ti28 9.15 21.25 15.92; O102 7.77 22.79 15.90; O114 5.81 20.52 16.73; Mo117 6.68 22.52 17.58; N122 7.41 23.67 18.68; N136 5.05 23.06 17.36; C146 9.35 21.27 19.08; N147 8.39 20.85 18.04; C148 8.19 19.40 18.23; H149 9.57 22.32 18.99; H150 10.27 20.69 18.97; H151 8.94 21.07 20.08; H152 7.41 19.02 17.57; H153 7.89 19.19 19.26; H154 9.12 18.86 18.03; H155 6.27 21.44 19.08; H156 7.09 21.14 18.78", "the surface after the step": "O102 7.78 22.74 15.85; O114 5.87 20.61 16.72; Mo117 6.39 22.67 17.47; N122 7.24 23.70 18.58; N136 4.74 23.21 17.37; H155 6.07 21.71 18.83"}, "notes_on_the_results": {"doubts": ["By the path's start, Ti49–N122 parted too. The energies include that."]}}, {"sort": "transfer of its hydrogen to the fragment's NtBu", "equation": "Mo(NtBu)₂(NMe₂)* + H₂ → MoH(NtBu)(NHtBu)(NMe₂)*, with further changes of bonds", "reacting_bonds": {"where_the_path's_search_began": "at the grafted Mo, with the molecule's hydrogen going straight to the NtBu", "bonds_to_form": ["H156–N136", "Mo117–H155"], "bonds_to_break": ["H155–H156"]}, "outcome": "One saddle was found on the path. The product has a lower form, which a learned potential found and DFT relaxed, and the way to it wasn't calculated. The reaction energy is that form's.", "doubts": ["Some of these results are doubtful; see the notes after them."], "values": [{"quantity": "barrier, from the bound molecule to the highest saddle", "eV": {"r²SCAN+rVV10": 0.63, "HSE06-D3(BJ)": 0.47, "optB88-vdW": 0.69, "rev-vdW-DF2": 0.68, "ωB97M-V": 0.59}, "agreement": "The slab's 5 methods with dispersion span 0.22 eV, or 35% of r²SCAN+rVV10's value."}, {"quantity": "energy of the highest saddle, from the reactants apart", "eV": {"r²SCAN+rVV10": 0.45, "HSE06-D3(BJ)": 0.31, "optB88-vdW": 0.56, "rev-vdW-DF2": 0.57, "ωB97M-V": 0.36}, "agreement": "The slab's 5 methods with dispersion agree on the sign, and span 0.26 eV, or 58% of r²SCAN+rVV10's value."}, {"quantity": "reaction energy with all the products on the surface, from the reactants apart", "eV": {"r²SCAN+rVV10": -0.96, "HSE06-D3(BJ)": -1.17, "optB88-vdW": -0.85, "rev-vdW-DF2": -0.79, "ωB97M-V": -1.3}, "agreement": "The slab's 5 methods with dispersion agree on the sign, and span 0.51 eV, or 53% of r²SCAN+rVV10's value."}], "notes": ["HSE06-D3(BJ)'s values are less sure, since the program warned of the surface before the step (dispersion reference change)."], "states": [{"state": "the saddle", "is": "a saddle", "energy_eV": 0.45, "lengths_Å": {"H156–N136": 1.34, "Mo117–H155": 1.8, "H155–H156": 1.13}, "angles_deg": {"H155–H156–N136": 142, "H156–H155–Mo117": 71}, "imaginary_wavenumber_per_cm": 1162, "bonded_neighbours_Å": {"Mo117": "N122 1.73, N136 1.83, N147 2.24, H156 1.80, H155 1.80, O102 2.00, O114 2.34", "N136": "H156 1.34, C133 1.45, Mo117 1.83", "H155": "Mo117 1.80", "H156": "N136 1.34, Mo117 1.80"}, "bader_charges_e": {"Mo117": 2.32, "N136": -1.11, "H155": -0.24, "H156": 0.23, "sum over the atoms from the gas": -0.01}, "gap_eV": {"r²SCAN+rVV10": 1.9, "HSE06-D3(BJ)": 2.96}, "dipole_e_Å": 1.14, "other_bonds_since_the_reactants": "Ti28–N147 formed, and Ti49–N122 parted"}, {"state": "the settled product", "bonded_neighbours_Å": {"Mo117": "H155 1.71, N122 1.71, N136 1.93, N147 2.25, O102 2.06, O114 2.27", "N136": "H156 1.02, C133 1.48, Mo117 1.93", "H155": "Mo117 1.71", "H156": "N136 1.02"}, "bader_charges_e": {"Mo117": 2.28, "N136": -1.12, "H155": -0.3, "H156": 0.4}, "gap_eV": {"r²SCAN+rVV10": 2.15, "HSE06-D3(BJ)": 3.21}, "dipole_e_Å": 1.15}], "notes_on_the_results": {"doubts": ["By the path's start, Ti49–N122 parted too. The energies include that."]}}], "rates": {"about": "Rates are by transition-state theory, from each named method's energies on r²SCAN+rVV10's structures, with a value for each temperature. The spread is the range of the methods' logarithms. rev-vdW-DF2 and optB88-vdW are close kin, so their agreement shows little. Gases are ideal, with their translation, rigid rotation, symmetry number and spin. Calculated vibrations are r²SCAN+rVV10's harmonic ones, of the whole molecule and of the surface's light atoms that it engages. A small imaginary one counts as real, and any under 50 cm⁻¹ is raised to that. Estimated vibrations come from a rule of ours, which turns a gas's rigid motions into soft vibrations and is fitted to calculated ones, so their prefactors are only typical ones. On 919 calculated states, most of them outside that fit, it misses the free energy's thermal part by 12% on average (about 13-fold in a rate at 280 °C), and by far more with bulky ligands, so it's shifted to match a like calculated state where there is one. Where H₂ meets a precursor's fragment, the estimate for a top or an added product is instead the median of the like calculated ones, which misses those by 7% on average. Every site is taken to cover 0.2 nm², to match the calculated one, to ignore its neighbours and to trap each molecule that strikes it while it's empty. Desorption follows from that by detailed balance. “At once” marks a constant over kT/h, about 10¹³ s⁻¹, where this theory fails and no spread is given. A reaction's rate is how fast an unreacted site is converted for good, if that were its only reaction. A product can fall back until its by-product leaves, or until a further step uses it up, which is assumed to take a second. Only the time that a site spends unreacted is counted, so a rate can exceed that step's. The rate includes the wait for a molecule, so it can't exceed the collisions, and methods that all reach that limit may still differ on the barrier. Tunnelling, other conformers and a weakly bound molecule's free gliding are left out, so the spread isn't the whole error. These are single steps on an ideal face, and not rates of growth.", "celsius": [150, 250, 350, 450], "gas_pressure_Pa": 10, "log10_collisions_with_a_site_per_second": [5.3, 5.2, 5.2, 5.1], "the_whole_molecule": {"vibrations": "calculated", "entropy_of_adsorption_J_per_mol_K_at_250_C_and_1_bar": -100, "desorption": {"log10_rate_constant_per_second": {"r²SCAN+rVV10": ["at once", "at once", "at once", "at once"], "rev-vdW-DF2": ["at once", "at once", "at once", "at once"], "optB88-vdW": ["at once", "at once", "at once", "at once"], "HSE06-D3(BJ)": ["at once", "at once", "at once", "at once"], "ωB97M-V": [12.7, 13.0, "at once", "at once"]}}, "log10_share_of_sites_taken_if_it_did_not_react": {"r²SCAN+rVV10": [-7.9, -8.1, -8.3, -8.4], "rev-vdW-DF2": [-8.8, -8.9, -9.0, -9.0], "optB88-vdW": [-8.6, -8.7, -8.8, -8.8], "HSE06-D3(BJ)": [-8.2, -8.4, -8.5, -8.6], "ωB97M-V": [-7.4, -7.8, -8.0, -8.2], "spread": [1.4, 1.1, 1.0, 0.8]}}, "reactions": [{"equation": "Mo(NtBu)₂(NMe₂)* + H₂ → MoH(NtBu)₂* + HNMe₂, with further changes of bonds", "vibrations": "calculated", "over_its_transition_state_from_the_bound_molecule": {"log10_prefactor_per_second_at_250_C": 11.2, "arrhenius_activation_energy_eV_at_250_C": {"r²SCAN+rVV10": 0.46, "rev-vdW-DF2": 0.51, "optB88-vdW": 0.49, "HSE06-D3(BJ)": 0.3, "ωB97M-V": 0.43}, "log10_rate_constant_per_second": {"r²SCAN+rVV10": [5.7, 6.8, 7.5, 8.0], "rev-vdW-DF2": [5.1, 6.3, 7.0, 7.6], "optB88-vdW": [5.4, 6.5, 7.2, 7.8], "HSE06-D3(BJ)": [7.5, 8.3, 8.7, 9.0], "ωB97M-V": [6.1, 7.1, 7.7, 8.2], "spread": [2.4, 2.0, 1.7, 1.4]}}, "log10_reverse_rate_constant_per_second": {"r²SCAN+rVV10": [2.6, 4.4, 5.7, 6.6], "rev-vdW-DF2": [2.6, 4.4, 5.7, 6.6], "optB88-vdW": [2.2, 4.1, 5.4, 6.4], "HSE06-D3(BJ)": [-1.0, 1.5, 3.2, 4.5], "ωB97M-V": [-1.0, 1.5, 3.3, 4.5], "spread": [3.6, 2.9, 2.5, 2.1]}, "desorption_of_its_by_product": {"log10_prefactor_per_second_at_250_C": 17.4, "arrhenius_activation_energy_eV_at_250_C": {"r²SCAN+rVV10": 0.98, "rev-vdW-DF2": 0.8, "optB88-vdW": 0.97, "HSE06-D3(BJ)": 0.92, "ωB97M-V": 0.99}, "log10_rate_constant_per_second": {"r²SCAN+rVV10": [5.7, 8.0, 9.5, 10.5], "rev-vdW-DF2": [7.8, 9.6, 10.9, 11.7], "optB88-vdW": [5.8, 8.1, 9.5, 10.6], "HSE06-D3(BJ)": [6.4, 8.5, 9.9, 10.9], "ωB97M-V": [5.6, 7.8, 9.4, 10.4], "spread": [2.2, 1.8, 1.5, 1.3]}}, "log10_chance_that_a_colliding_molecule_reacts_before_it_leaves": {"r²SCAN+rVV10": [-7.4, -6.6, -6.0, -5.6], "rev-vdW-DF2": [-9.0, -7.9, -7.1, -6.5], "optB88-vdW": [-8.5, -7.4, -6.7, -6.2], "HSE06-D3(BJ)": [-5.9, -5.3, -5.0, -4.7], "ωB97M-V": [-6.6, -5.9, -5.5, -5.1], "spread": [3.1, 2.6, 2.1, 1.8]}, "log10_rate_per_site_per_second_if_it_were_the_only_reaction": {"r²SCAN+rVV10": [-2.1, -1.4, -0.8, -0.4], "rev-vdW-DF2": [-3.7, -2.7, -1.9, -1.4], "optB88-vdW": [-3.2, -2.2, -1.6, -1.1], "HSE06-D3(BJ)": [-0.6, -0.1, 0.2, 0.4], "ωB97M-V": [-1.4, -0.7, -0.3, 0.0], "spread": [3.1, 2.6, 2.1, 1.8]}}, {"equation": "Mo(NtBu)₂(NMe₂)* + H₂ → MoH(NtBu)(NHtBu)(NMe₂)*, with further changes of bonds", "note": "By r²SCAN+rVV10 at 250 °C its product mostly falls back, so its rate rests on the assumed further step, and would be higher if that is quicker.", "vibrations": "calculated and estimated", "over_its_transition_state_from_the_bound_molecule": {"log10_prefactor_per_second_at_250_C": 11.7, "log10_rate_constant_per_second": {"r²SCAN+rVV10": [4.5, 5.9, 6.8, 7.5], "rev-vdW-DF2": [4.0, 5.5, 6.5, 7.2], "optB88-vdW": [3.9, 5.4, 6.4, 7.1], "HSE06-D3(BJ)": [6.5, 7.5, 8.2, 8.6], "ωB97M-V": [5.1, 6.4, 7.2, 7.8], "spread": [2.6, 2.1, 1.8, 1.5]}}, "log10_rate_per_site_per_second_if_it_were_the_only_reaction": {"r²SCAN+rVV10": [-3.3, -2.8, -4.0, -4.9], "rev-vdW-DF2": [-4.8, -4.4, -5.3, -6.0], "optB88-vdW": [-4.7, -3.9, -4.9, -5.7], "HSE06-D3(BJ)": [-1.7, -1.1, -2.3, -3.4], "ωB97M-V": [-2.3, -1.4, -1.4, -2.5], "spread": [3.1, 3.3, 3.9, 3.5]}}]}, "notes_on_the_results": {"doubts": ["This is one patch of 1.5 nm² of one glass, whose sites differ from each other and from other patches'. It has a hollow about 5 Å deep. In r²SCAN+rVV10 its three water molecules gain 1.35, 1.05 and 0.44 eV in turn, so the last is too weakly bound to stay even in moist air, and the second would probably desorb in a hot, dry reactor.", "D3's coefficients for Mo switch near these structures, by a step of about 0.13 eV for each such atom, so HSE06-D3(BJ)'s values are less sure."]}, "run_times": ["r²SCAN+rVV10 relaxation, with the learned potential PET-MAD choosing the steps, 7 runs (146 to 156 atoms): 110 to 576 s each on 16 vCPUs (AMD EPYC, Intel Xeon).", "r²SCAN+rVV10 single point, with a search for lower electronic states, 13 runs (146 to 156 atoms): 184 to 802 s each on 16 vCPUs (AMD EPYC, Intel Xeon).", "r²SCAN+rVV10 relaxation of a molecule in the DFT code, with the learned potential PET-MAD choosing the steps, 2 runs (2 to 10 atoms): 13 to 38 s each on 8 vCPUs (AMD EPYC, Intel Xeon).", "r²SCAN+rVV10 single point of a molecule in the DFT code, with a search for lower electronic states, 2 runs (2 to 10 atoms): 18 to 44 s each on 8 vCPUs (AMD EPYC, Intel Xeon).", "search for the step's paths with the learned potential PET-MAD and D3(BJ), 2 runs (156 atoms): 8,263 to 8,469 s each on 16 vCPUs (AMD EPYC).", "first guesses at the step's saddles with the learned potential PET-MAD and D3(BJ), 2 runs (156 atoms): 470 to 718 s each on 16 vCPUs (Intel Xeon).", "searches for saddles and their ends with a learned potential, and not DFT, 4 runs (156 atoms): 6 to 337 s each on one shared H100.", "r²SCAN+rVV10 search for saddles and their ends in the DFT code, with the learned potential PET-MAD choosing the steps, 2 runs (156 atoms): 2,958 to 3,458 s each on 32 vCPUs (Intel Xeon).", "anneals by molecular dynamics, and relaxations with a learned potential, and not DFT, 2 runs (146 to 156 atoms): 66 to 67 s each on one shared H100.", "rev-vdW-DF2 single point of a molecule in the DFT code, with a search for lower electronic states, 2 runs (2 to 10 atoms): 10 to 34 s each on 8 vCPUs (AMD EPYC).", "optB88-vdW single point of a molecule in the DFT code, with a search for lower electronic states, 2 runs (2 to 10 atoms): 10 to 34 s each on 8 vCPUs (AMD EPYC).", "HSE06-D3(BJ) single point of a molecule in the DFT code, with a search for lower electronic states, 2 runs (2 to 10 atoms): 9 to 43 s each on 8 vCPUs (AMD EPYC).", "ωB97M-V single point of a molecule in the DFT code, with a search for lower electronic states, 2 runs (2 to 10 atoms): 25 to 79 s each on 8 vCPUs (AMD EPYC).", "rev-vdW-DF2 single point, with a search for lower electronic states, 2 runs (154 to 156 atoms): 193 to 268 s each on 16 vCPUs (Intel Xeon).", "optB88-vdW single point, with a search for lower electronic states, 2 runs (154 to 156 atoms): 115 to 185 s each on 16 vCPUs (AMD EPYC, Intel Xeon).", "HSE06-D3(BJ) single point, with a search for lower electronic states, 2 runs (154 to 156 atoms): 746 to 1,653 s each on 16 vCPUs (AMD EPYC, Intel Xeon).", "ωB97M-V single point, with a search for lower electronic states, 2 runs (154 to 156 atoms): 4,049 to 6,368 s each on 16 vCPUs (Intel Xeon).", "rev-vdW-DF2 single points on 4 structures in the DFT code, with a search for lower electronic states (156 atoms): 366 s on 16 vCPUs (AMD EPYC).", "optB88-vdW single points on 4 structures in the DFT code, with a search for lower electronic states (156 atoms): 364 s on 16 vCPUs (AMD EPYC).", "HSE06-D3(BJ) single points on 4 structures in the DFT code, with a search for lower electronic states (156 atoms): 8,067 s on 16 vCPUs (Intel Xeon).", "ωB97M-V single points on 4 structures in the DFT code, with a search for lower electronic states (156 atoms): 23,925 s on 16 vCPUs (Intel Xeon).", "rev-vdW-DF2 single points on 3 structures in the DFT code, with a search for lower electronic states (156 atoms): 280 s on 16 vCPUs (AMD EPYC).", "optB88-vdW single points on 3 structures in the DFT code, with a search for lower electronic states (156 atoms): 1,000 s on 16 vCPUs (Intel Xeon).", "HSE06-D3(BJ) single points on 3 structures in the DFT code, with a search for lower electronic states (156 atoms): 5,126 s on 16 vCPUs (Intel Xeon).", "ωB97M-V single points on 3 structures in the DFT code, with a search for lower electronic states (156 atoms): 17,421 s on 16 vCPUs (Intel Xeon).", "r²SCAN+rVV10 force constants by finite differences in the DFT code, 7 runs (146 to 156 atoms): 107 to 4,183 s each on 16 vCPUs (AMD EPYC, Intel Xeon).", "r²SCAN+rVV10 force constants by finite differences in the DFT code, 2 runs (2 to 10 atoms): 25 to 191 s each on 8 vCPUs (AMD EPYC)."]}